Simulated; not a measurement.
{"formula": "Ra2AgF8", "space_group": "Immm", "property": "electric field gradients and quadrupole couplings", "method": {"name": "r²SCAN", "program": "dft", "known_error": "In our tests on 74 crystals, none a known magnet or with a U, 83 quadrupole couplings lay typically 10% from the measured ones, but small ones can be far off, and in four salts with nearly degenerate d orbitals Fe's Mössbauer splittings were mostly 1.6 to 3 times too large."}, "notes": ["The gradients are for atoms at rest. Vzz is the tensor's principal value of largest size. A site's number counts its element's sites in the structure's order.", "We haven't compared a gradient at Ra with measurement, so the known error doesn't cover it.", "The gradients are those of the magnetic state, whose order, uneven filling of the orbitals or slight distortion can give a site a gradient or an asymmetry that the structure's symmetry forbids. Where it makes a site's atoms differ, the largest is given.", "The values leave out spin–orbit coupling.", "The remaining notes are on the crystal's structure and ground state.", "Nearly all the compounds of Ra from which the hull is built are copies of like elements' compounds, so a missing competing phase is likelier than usual.", "Where the moments lie on non-metals, the gap in r²SCAN can be far narrower than a hybrid functional's.", "r²SCAN can choose the wrong magnetic order, or give one to a crystal that really has none."], "caution": "The crystal's structure or ground state is in some doubt; see the notes after the results.", "structure": {"cell": {"a": 4.859, "b": 5.335, "c": 13.745}, "sites": [["Ag", "2a", 0, 0, 0], ["Ra", "4i", 0, 0, 0.3282], ["F", "4h", 0, 0.3145, 0.5], ["F", "4j", 0.5, 0, 0.2253], ["F", "8l", 0, 0.2455, 0.1041]], "relaxed_in": "r²SCAN", "starting_structure": "a guess, made by putting other elements into another crystal's structure, with its cell estimated from like compounds, by learned potentials and a fit to DFT's volumes"}, "values": {"sites": {"Ag": {"Vzz_1e21_V_per_m2": -26.9, "asymmetry": 0.2, "Vzz_axis": "along a"}, "Ra": {"Vzz_1e21_V_per_m2": 25.1, "asymmetry": 0.09}, "F1": {"Vzz_1e21_V_per_m2": 26.4, "asymmetry": 0.01}, "F2": {"Vzz_1e21_V_per_m2": -1.51, "asymmetry": 0.04}, "F3": {"Vzz_1e21_V_per_m2": 19.8, "asymmetry": 0.08}}}, "ground_state": {"method": "r²SCAN", "program": "dft", "energy_above_hull_meV_per_atom": 34, "magnetic_order": "antiferromagnetic", "kind_of_order_is_decided_in_this_method": false}, "notes_on_the_results": {"notes": ["By Löwdin's projections, Ag's d orbitals hold 9.05 electrons, and dxy + dx²−y² − (dxz + dyz)/2 − dz² is −0.85, with z along the axis of Vzz. These counts move charge from anions to cations, so they compare only between sites with like neighbours, and to about 0.03 electron. A positive imbalance makes Vzz more positive, but uneven p orbitals, which aren't counted, often outweigh it.", "The remaining notes are on the crystal's structure and ground state.", "The magnetic order is undecided, since the lowest states are too close to rank with confidence.", "The gap depends on the order: in r²SCAN and on the same k-points, another state, with a net moment of 1.0 μB per formula unit, has a gap that is 0.18 eV narrower."]}, "run_times": {"this_property": ["r²SCAN single point with electric field gradients (22 atoms, 120 k-points, spin-polarised): 33 s on 16 vCPUs (Intel Xeon).", "r²SCAN single point (22 atoms, 120 k-points, spin-polarised): 54 s on 16 vCPUs (Intel Xeon).", "Together these used 23 vCPU-minutes."]}}